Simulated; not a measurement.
{"formula": "Li2BeSiSe4", "space_group": "I-4", "property": "relaxed structure and formation energy", "method": {"name": "r²SCAN", "program": "dft", "known_error": "On compounds other than oxides and halides in our tests, it missed measured formation enthalpies by 0.06 eV per atom and volumes by 1.6% on average. Its competing phases and elements may have used any of our builds. Put on one zero, their energies agreed within 0.13 meV per atom in nine of ten, but about one magnetic run in fifty ended in another state."}, "notes": ["A learned potential took the relaxation's first steps, and DFT finished it. No distortion of lower symmetry was looked for, except any that an order of spins or orbitals brings, so the crystal may be unstable against one.", "The hull is built from a list of measured and predicted phases of these elements, in the same method. Most of those were relaxed by a learned potential and then loosely by DFT, which in a few left the potential's cell as it was.", "A label such as Li1 counts that element's sites, in the structure's order.", "The formation energy is relative to bcc Li, hcp Be, diamond Si and trigonal Se.", "Our list of phases has no other structure of this formula, so none was compared.", "The gap in r²SCAN is typically 20 to 30% too narrow, by our tests."], "values": {"formation_energy_eV_per_atom": -1.004, "energy_above_hull_meV_per_atom": 0, "cohesive_energy_eV_per_atom": 3.72, "band_gap_eV": 3.14, "gap_is_direct": true, "least_direct_gap_eV": 3.14, "density_g_per_cm3": 3.62, "volume_Å3_per_atom": 21.06, "magnetic_order": "none", "dimensions_of_bonding": 3, "is_polar": false, "nearest_neighbours_Å": {"Be–Se": 2.24, "Si–Se": 2.28, "Li–Se": 2.54}, "neighbours": {"Li1": "4 Se at 2.54 Å [LiSe₄ tetrahedron, angles 103 to 123°]", "Li2": "4 Se at 2.58 Å [LiSe₄ tetrahedron, angles 105 to 120°]", "Be": "4 Se at 2.24 Å [BeSe₄ tetrahedron, angles 107 to 115°]", "Si": "4 Se at 2.28 Å [SiSe₄ tetrahedron]", "Se": "1 Be at 2.24 Å, 1 Si at 2.28 Å and 2 Li at 2.54 and 2.58 Å"}, "shortest_distances_of_other_pairs_Å": {"Li–Li": 3.83, "Li–Be": 3.83, "Li–Si": 3.83, "Be–Si": 3.83}, "lowest_mixture_of_other_formulas": [{"formula": "Li4SiSe4", "space_group": "P4_2/nmc", "share_of_atoms": 0.562, "formation_energy_eV_per_atom": -1.18, "structure_is_from": "our own calculations"}, {"formula": "BeSe", "space_group": "F-43m", "share_of_atoms": 0.25, "formation_energy_eV_per_atom": -0.939, "structure_is_from": "the Materials Project"}, {"formula": "SiSe2", "space_group": "P2_1/c", "share_of_atoms": 0.188, "formation_energy_eV_per_atom": -0.526, "structure_is_by_analogy": true}], "energy_above_that_mixture_meV_per_atom": -6}, "structure": {"cell": {"a": 5.799, "c": 10.02}, "sites": [["Li", "2a", 0, 0, 0], ["Li", "2c", 0, 0.5, 0.25], ["Be", "2b", 0, 0, 0.5], ["Si", "2d", 0, 0.5, 0.75], ["Se", "8g", 0.2079, 0.2505, 0.6211]], "relaxed_in": "r²SCAN", "before_relaxation": {"source": "a calculated one from the Alexandria database", "space_group": "I-4", "cell": {"a": 5.842, "c": 10.076}, "sites": [["Li", "2a", 0, 0, 0], ["Li", "2c", 0, 0.5, 0.25], ["Be", "2b", 0, 0, 0.5], ["Si", "2d", 0, 0.5, 0.75], ["Se", "8g", 0.208, 0.2492, 0.6205]]}}, "notes_on_the_results": {"notes": ["Through its 4 Se, each Li shares corners with 4 Li (Li–Se–Li 97°), 4 Be and 4 Si. Through its 4 Se, Be shares corners with 8 Li and 4 Si. Through its 4 Se, Si shares corners with 8 Li and 4 Be.", "The SiSe₂ in the mixture lies 9 meV per atom below a measured form, which is in space group Ibam (COD 2107125).", "The relaxed crystal is itself among the listed phases, one from Alexandria.", "No moments survive from a start with parallel spins.", "The band gap is direct, at Γ."]}, "run_times": {"relaxation_and_ground_state": ["The learned potential PET-MAD, first guess at the structure, which DFT may not use (8 atoms): 18 s on 4 vCPUs (AMD EPYC).", "r²SCAN single point, 2 runs (8 atoms): 14 s (4×4×4 k-mesh, spin-polarised) and 15 s (245 k-points) on 4 vCPUs (Intel Xeon).", "r²SCAN relaxation (8 atoms, 4×4×4 k-mesh, 5 steps): 8 s on 4 vCPUs (AMD EPYC).", "r²SCAN single point with band energies, 2 runs (8 atoms, 4×4×4 k-mesh): 10 s (bands at 62 k-points) and 13 s (bands at 3 k-points) on 4 vCPUs.", "Together these used 5.2 vCPU-minutes."]}}